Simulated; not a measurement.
{"formula": "Co6OF11", "space_group": "C2", "property": "magnetic ground state among collinear orders", "method": {"name": "r²SCAN+U (U = 2.3 eV on Co)", "program": "dft", "known_error": "On oxides and halides with a U in our tests, it told rightly whether a magnet has a net moment or is an antiferromagnet in 158 of 184, missed measured ordered moments by 0.3 μB on average, and gave an order to 10 of 11 that really have none. Its competing phases and elements may have used any of our builds. Put on one zero, their energies agreed within 0.13 meV per atom in nine of ten, but about one magnetic run in fifty ended in another state."}, "notes": ["The moments are spins alone, and a site's is that within a sphere whose radius is about 0.4 of its atom's shortest bond.", "A label such as Co1 counts that element's sites, in the structure's order.", "In our tests on five chlorides and bromides, the gap in r²SCAN with a U was up to 1.5 eV too narrow. We have tested no fluoride, whose gap may be several eV too narrow."], "caution": "Some of these results are doubtful; see the notes after them.", "values": {"magnetic_order": "ferrimagnetic", "kind_of_order_is_decided_in_this_method": false, "net_moment_μB_per_formula_unit": 1.0, "magnetisation_T": 0.057, "site_moments_μB": {"Co1": 2.82, "Co2": -2.64, "Co3": -2.56, "Co4": 2.62, "O": 0.34, "F3": 0.04, "F6": 0.05}, "list_of_orders": [{"order": "the ground state's order (spins opposed in none of the Co3–Co3 pairs at 3.05 Å, none of the Co1–Co4 pairs at 3.17 Å, none of the Co4–Co4 pairs at 3.19 Å, none of the Co2–Co3 pairs at 3.23 Å, all of the Co1–Co3 pairs at 3.41 Å, all of the Co1–Co2 pairs at 3.69 Å, all of the Co1–Co3 pairs at 3.73 Å and all at 3.82 Å)", "energy_meV_per_magnetic_atom": -27}, {"order": "spins opposed in none of the Co3–Co3 pairs at 3.05 Å, none of the Co1–Co4 pairs at 3.17 Å, all of the Co4–Co4 pairs at 3.19 Å, half of the Co2–Co3 pairs at 3.23 Å, all of the Co1–Co3 pairs at 3.41 Å, half of the Co1–Co2 pairs at 3.69 Å, all of the Co1–Co3 pairs at 3.73 Å and all at 3.82 Å", "energy_meV_per_magnetic_atom": -24}, {"order": "spins opposed in none of the Co3–Co3 pairs at 3.05 Å, none of the Co1–Co4 pairs at 3.17 Å, none of the Co4–Co4 pairs at 3.19 Å, all of the Co2–Co3 pairs at 3.23 Å, all of the Co1–Co3 pairs at 3.41 Å, none of the Co1–Co2 pairs at 3.69 Å, all of the Co1–Co3 pairs at 3.73 Å and all at 3.82 Å", "energy_meV_per_magnetic_atom": -23}, {"order": "spins opposed in all of the Co3–Co3 pairs at 3.05 Å, none of the Co1–Co4 pairs at 3.17 Å, none of the Co4–Co4 pairs at 3.19 Å, half of the Co2–Co3 pairs at 3.23 Å, half of the Co1–Co3 pairs at 3.41 Å, all of the Co1–Co2 pairs at 3.69 Å, half of the Co1–Co3 pairs at 3.73 Å and half at 3.82 Å", "energy_meV_per_magnetic_atom": -11.1}, {"order": "parallel spins", "energy_meV_per_magnetic_atom": 0}]}, "structure": {"cell": {"a": 9.189, "b": 6.522, "c": 7.373, "beta": 111.03}, "sites": [["Co", "2a", 0, 0, 0], ["Co", "2b", 0, 0.0383, 0.5], ["Co", "4c", 0.16, 0.5376, 0.1611], ["Co", "4c", 0.168, 0.5374, 0.6672], ["O", "2a", 0, 0.7325, 0], ["F", "2a", 0, 0.3134, 0], ["F", "4c", 0.0637, 0.5338, 0.3691], ["F", "4c", 0.0968, 0.037, 0.2927], ["F", "4c", 0.1704, 0.2322, 0.6647], ["F", "4c", 0.1703, 0.8429, 0.6672], ["F", "4c", 0.2284, 0.0326, 0.0335]], "relaxed_in": "r²SCAN+U (U = 2.3 eV on Co)", "starting_structure": "a calculated one from the Materials Project"}, "ground_state": {"method": "r²SCAN+U", "program": "dft", "energy_above_hull_meV_per_atom": 23}, "notes_on_the_results": {"notes": ["By their coarse meshes of k-points, the list's energies can be several meV off.", "Spins are parallel out to 3.23 Å, and opposed in all of the Co1–Co3 pairs at 3.38 Å and in all of the Co2–Co4 pairs at 3.63 Å.", "This is the lowest state found from 30 collinear starts. The list's distances and energies, per Co, are from rougher runs with fewer k-points, on the structure relaxed from parallel spins. With the two compared states relaxed and with the full k-points, this state lies 36 meV per Co below parallel spins. The list leaves out further states, from −23 up.", "The electrons with a U may settle in several states, and this is the lowest that a search found in this cell."]}}